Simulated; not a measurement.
{"material": "amorphous SiO₂/largely crystalline HfO₂ with an oxide layer of 75% Al and 25% Te", "family": "dipole layers between amorphous silica and largely crystalline hafnia", "design": {"dopant": "Al", "codopant": "Te", "share": 25}, "added_cations_1e14_per_cm2": {"Al": 5.44, "Te": 1.81}, "method": "Learned potentials made this structure. NEP89 quenched the two films, and PET-MAD relaxed them, and then, with every mass set to 25 u, melted the middle of the stack at 5000 K, held it at 3200 K for 4.5 ps, cooled it to 1400 K in 9 ps and then to 100 K, and relaxed it. r²SCAN at 500 eV (PAW, Γ point, dipole correction) then relaxed it for up to 12 steps, towards 0.12 eV/Å. Atoms tagged 0 stayed where the potentials put them, and those tagged 2 moved as one body. The undoped stacks' and crystalline oxides' values were calculated beforehand in the DFT code, with the same PAW files. A threshold shift is the vacuum step of a blank, which is the same stack with a layer of HfO₂, less this stack's.", "check_against_measurements": "This method missed its check: for six elements, differences between mean shifts were 0.32 V off, where 0.25 was allowed and predicting no change gives 0.44. That supports a large change's direction, and not its size. The other quantities are unchecked. Measured with Al alone, in other stacks: +40 mV for each 10¹⁴/cm² (Suarez-Segovia et al., IEEE Electron Device Letters), and +0.12 V for 0.56 nm of its oxide (Zheng et al., IEEE Transactions on Electron Devices, 2022). No measured shift was compared for Te.", "limits": "There is no silicon channel, gate metal or fixed charge, and the layer was put at the interface by hand. The potentials have no explicit long-range electrostatics. PET-MAD's energies favour large dipoles more than r²SCAN's do, so it probably exaggerates differences between layers. The slab's free faces can set its gap. The melt's height is fixed by an assumed volume for each oxide, which the added thickness mostly repeats.", "note": "This is one small glass. Its step scatters from glass to glass by 0.6 to 1.2 V, depending on the layer, so only the mean of many is a prediction. A state's shares are as the DFT code divides it among the atoms, and another division would give other shares.", "zero_of_the_shifts": "The blank only adds HfO₂ to HfO₂, which should shift nothing, yet its vacuum step lies 0.26 ± 0.05 V from that of the stack with no layer, for an unknown cause. So the zero of these shifts is unsure by about that much, and those from the blank were mostly more negative than the measured ones. This layer's mean shift is negative from the blank and positive from the stack with no layer, so the calculation doesn't show which way it moves a threshold.", "threshold_shift_of_all_cells_V": {"mean": -0.056, "standard_error": 0.079, "cells": 127, "mean_from_the_stack_with_no_layer": 0.21}, "r2SCAN": {"vacuum_step_hafnia_less_silica_eV": -2.247, "slab_gap_eV": 3.888, "highest_filled_state_shares": {"O": 0.95, "Si": 0.01, "Hf": 0.03, "Al": 0.01, "Te": 0.0}, "lowest_empty_state_shares": {"O": 0.41, "Si": 0.0, "Hf": 0.17, "Al": 0.0, "Te": 0.42}, "threshold_shift_V": 0.602, "largest_force_left_eV_per_angstrom": 0.153, "dopants": {"Al": {"effective_coordination_number": 3.97, "oxygen_bond_angstrom": 1.793, "share_of_its_oxygens_on_Si": 0.48, "share_of_its_oxygens_on_Hf": 0.43}, "Te": {"effective_coordination_number": 2.99, "oxygen_bond_angstrom": 1.88, "share_of_its_oxygens_on_Si": 0.17, "share_of_its_oxygens_on_Hf": 0.67}}, "Si_O_Si_bridges": 41, "oxygens_on_one_Si": 14, "O_O_bonds": 0}, "structure_from_the_learned_potentials": {"cell_angstrom": [10.5, 10.5, 29.0], "elements": "O O O O O O Si Si Si O O O Si O Si Si Si Si O O O O O Si O O O Si O O Si O O O Si O O O Si O O Si O O O O O Si Si O Si O O O O O Si O O Si O Si O Si Si Si O O Si O O O O Hf Hf O Hf Hf O O Hf O O O Hf O O O O O O O Hf O Hf O O O O O Hf Hf O O O Hf Hf Hf O Hf O Hf O O O Hf O Hf O O O O O Hf O O O O O Hf O O Hf O Hf O O O Hf O O Hf Hf O Al Te Te O O O Al O O Al O O O Al O O Al O Al O O", "tags": "110011000000110100011000011101011011011011000001000010111000010101010111122221121222212121222121212221222112111121121212212111122212111111112212111111111111111111111", "positions_angstrom": [[0.884, 5.518, 11.868], [2.953, 4.144, 12.908], [2.245, 6.961, 5.984], [9.739, 0.756, 5.198], [2.636, 10.49, 10.35], [7.449, 9.99, 9.923], [4.377, 3.445, 6.766], [8.325, 4.834, 6.546], [2.793, 5.748, 6.912], [3.972, 4.904, 6.133], [1.731, 2.239, 8.836], [9.006, 8.667, 5.525], [3.846, 9.596, 10.986], [1.094, 9.453, 12.505], [6.05, 4.673, 8.774], [5.885, 7.028, 15.623], [5.438, 9.182, 6.602], [8.047, 7.608, 6.322], [8.058, 1.578, 6.968], [2.92, 2.491, 11.059], [3.244, 5.665, 10.712], [2.16, 9.079, 7.735], [0.265, 2.458, 6.774], [9.608, 6.411, 8.557], [4.755, 3.789, 8.326], [7.098, 3.946, 9.74], [9.054, 6.518, 12.701], [0.158, 10.128, 11.28], [3.973, 8.956, 5.926], [9.151, 4.104, 11.524], [6.451, 1.424, 6.846], [7.208, 2.35, 11.697], [2.339, 1.581, 13.476], [10.213, 9.863, 7.405], [9.794, 5.598, 11.598], [0.525, 1.182, 10.963], [1.187, 9.284, 5.327], [5.534, 6.063, 9.458], [6.393, 1.875, 13.008], [9.506, 5.06, 7.658], [9.47, 6.214, 10.13], [3.274, 2.528, 12.636], [5.422, 9.258, 8.245], [1.712, 4.614, 7.384], [3.032, 2.526, 6.652], [6.487, 8.022, 6.196], [5.645, 2.652, 6.134], [4.021, 6.641, 9.672], [9.346, 2.083, 6.108], [3.34, 6.514, 8.225], [2.411, 8.58, 6.199], [6.914, 4.845, 7.393], [0.894, 3.218, 15.356], [8.411, 7.38, 7.931], [0.324, 9.319, 9.891], [5.684, 8.454, 14.939], [1.964, 1.491, 10.252], [0.404, 7.352, 8.328], [8.251, 6.157, 5.609], [1.647, 2.975, 7.406], [6.047, 0.08, 6.042], [2.478, 5.536, 12.103], [5.942, 1.275, 8.379], [7.551, 3.883, 11.286], [10.173, 9.781, 5.784], [6.052, 10.391, 9.242], [8.738, 3.546, 5.624], [5.116, 10.498, 10.545], [0.667, 8.96, 8.348], [6.772, 5.054, 12.077], [2.932, 6.486, 13.322], [5.723, 0.796, 16.09], [3.274, 8.831, 17.8], [2.006, 4.465, 22.27], [9.004, 4.458, 22.276], [0.255, 0.323, 21.978], [0.26, 7.048, 23.372], [7.296, 8.484, 19.605], [10.227, 4.086, 18.064], [7.258, 5.574, 21.991], [4.514, 2.37, 16.691], [7.258, 0.325, 21.985], [5.509, 5.904, 23.802], [0.239, 3.045, 21.787], [3.756, 1.795, 23.371], [8.735, 4.624, 15.445], [2.005, 0.655, 23.788], [0.243, 0.472, 14.871], [5.503, 3.093, 23.756], [0.627, 9.293, 17.934], [2.015, 8.348, 23.734], [3.774, 8.297, 21.783], [0.251, 1.796, 23.37], [9.027, 1.894, 19.571], [3.765, 7.05, 23.371], [1.66, 1.719, 19.266], [9.01, 8.345, 23.748], [5.137, 6.763, 19.296], [2.011, 5.908, 23.794], [1.998, 3.095, 23.737], [5.51, 9.71, 22.267], [0.163, 8.354, 19.673], [9.006, 0.65, 23.796], [3.759, 0.325, 21.976], [5.515, 8.346, 23.746], [7.484, 3.143, 19.684], [1.548, 7.571, 17.107], [5.509, 4.459, 22.279], [1.838, 7.141, 19.176], [3.55, 3.005, 19.665], [1.967, 4.14, 20.182], [3.203, 5.186, 14.863], [5.501, 0.65, 23.794], [3.932, 3.983, 17.955], [2.041, 9.545, 20.145], [7.254, 1.796, 23.378], [3.689, 3.315, 15.205], [9.006, 9.709, 22.269], [1.717, 5.827, 15.962], [9.013, 5.903, 23.8], [3.764, 3.046, 21.79], [7.54, 4.8, 18.461], [3.762, 5.572, 21.986], [2.354, 0.166, 18.158], [5.47, 9.288, 20.145], [5.487, 3.929, 20.022], [6.634, 1.937, 18.27], [8.997, 3.093, 23.754], [7.252, 3.043, 21.793], [2.008, 9.714, 22.263], [8.956, 9.514, 20.153], [0.256, 5.571, 21.985], [3.728, 8.107, 19.656], [4.029, 1.352, 18.553], [0.186, 2.96, 19.698], [9.133, 4.43, 20.232], [6.0, 3.918, 16.422], [2.595, 1.147, 16.412], [10.484, 4.677, 16.192], [6.644, 6.852, 17.027], [0.254, 8.296, 21.786], [7.262, 7.05, 23.378], [5.635, 5.288, 17.996], [7.264, 8.294, 21.788], [7.556, 9.745, 11.642], [0.144, 9.247, 14.176], [7.353, 0.714, 17.01], [6.966, 2.712, 14.241], [4.059, 9.412, 12.571], [10.273, 6.546, 17.453], [9.192, 5.559, 18.704], [9.219, 9.988, 11.994], [4.469, 6.248, 16.008], [7.105, 4.237, 15.085], [1.471, 8.517, 15.301], [7.198, 9.586, 17.927], [6.801, 8.236, 12.419], [7.304, 6.534, 12.836], [6.607, 6.021, 14.474], [4.825, 2.175, 12.832], [5.567, 9.208, 13.387], [3.88, 8.128, 10.278], [1.585, 1.663, 15.02], [6.611, 0.201, 13.002], [8.894, 7.109, 19.534]]}, "structure_after_r2SCAN": {"cell_angstrom": [10.5, 10.5, 29.0], "elements": "O O O O O O Si Si Si O O O Si O Si Si Si Si O O O O O Si O O O Si O O Si O O O Si O O O Si O O Si O O O O O Si Si O Si O O O O O Si O O Si O Si O Si Si Si O O Si O O O O Hf Hf O Hf Hf O O Hf O O O Hf O O O O O O O Hf O Hf O O O O O Hf Hf O O O Hf Hf Hf O Hf O Hf O O O Hf O Hf O O O O O Hf O O O O O Hf O O Hf O Hf O O O Hf O O Hf Hf O Al Te Te O O O Al O O Al O O O Al O O Al O Al O O", "tags": "110011000000110100011000011101011011011011000001000010111000010101010111122221121222212121222121212221222112111121121212212111122212111111112212111111111111111111111", "positions_angstrom": [[0.845, 5.44, 11.819], [2.97, 4.172, 12.911], [2.245, 6.961, 5.984], [9.739, 0.756, 5.198], [2.631, 10.508, 10.3], [7.448, 9.98, 9.894], [4.377, 3.445, 6.766], [8.325, 4.834, 6.546], [2.793, 5.748, 6.912], [3.972, 4.904, 6.133], [1.731, 2.239, 8.836], [9.006, 8.667, 5.525], [3.833, 9.611, 10.931], [0.977, 9.65, 12.616], [6.05, 4.673, 8.774], [5.72, 7.048, 15.528], [5.438, 9.182, 6.602], [8.047, 7.608, 6.322], [8.058, 1.578, 6.968], [2.905, 2.486, 11.071], [3.246, 5.756, 10.793], [2.16, 9.079, 7.735], [0.265, 2.458, 6.774], [9.608, 6.411, 8.557], [4.755, 3.789, 8.326], [7.082, 3.931, 9.744], [9.017, 6.503, 12.688], [0.104, 10.179, 11.271], [3.973, 8.956, 5.926], [9.113, 4.084, 11.53], [6.451, 1.424, 6.846], [7.173, 2.343, 11.724], [2.292, 1.691, 13.524], [10.213, 9.863, 7.405], [9.756, 5.577, 11.587], [0.505, 1.216, 10.932], [1.187, 9.284, 5.327], [5.524, 6.054, 9.472], [6.361, 1.872, 13.035], [9.506, 5.06, 7.658], [9.44, 6.204, 10.125], [3.266, 2.56, 12.639], [5.422, 9.258, 8.245], [1.712, 4.614, 7.384], [3.032, 2.526, 6.652], [6.487, 8.022, 6.196], [5.645, 2.652, 6.134], [4.017, 6.65, 9.674], [9.346, 2.083, 6.108], [3.34, 6.514, 8.225], [2.411, 8.58, 6.199], [6.914, 4.845, 7.393], [1.137, 3.746, 15.317], [8.411, 7.38, 7.931], [0.334, 9.319, 9.913], [5.477, 8.46, 14.854], [1.954, 1.501, 10.244], [0.404, 7.352, 8.328], [8.251, 6.157, 5.609], [1.647, 2.975, 7.406], [6.047, 0.08, 6.042], [2.418, 5.55, 12.141], [5.942, 1.275, 8.379], [7.516, 3.869, 11.292], [10.173, 9.781, 5.784], [6.054, 10.39, 9.228], [8.738, 3.546, 5.624], [5.13, 10.504, 10.545], [0.667, 8.96, 8.348], [6.738, 5.04, 12.088], [2.678, 6.462, 13.444], [5.684, 0.94, 16.239], [3.007, 9.071, 17.884], [1.784, 4.746, 22.372], [8.781, 4.74, 22.378], [0.032, 0.604, 22.08], [0.037, 7.329, 23.473], [7.19, 8.81, 19.711], [10.047, 4.378, 18.12], [7.035, 5.855, 22.093], [4.43, 2.487, 16.809], [7.035, 0.606, 22.087], [5.286, 6.186, 23.904], [0.016, 3.326, 21.889], [3.533, 2.076, 23.473], [8.662, 4.618, 15.473], [1.782, 0.936, 23.89], [0.174, 0.92, 14.927], [5.281, 3.374, 23.858], [0.372, 9.643, 18.016], [1.792, 8.629, 23.836], [3.551, 8.578, 21.885], [0.028, 2.078, 23.472], [8.794, 2.23, 19.63], [3.542, 7.332, 23.473], [1.381, 2.019, 19.258], [8.788, 8.627, 23.85], [4.608, 6.841, 19.199], [1.788, 6.19, 23.896], [1.776, 3.376, 23.839], [5.287, 9.991, 22.369], [0.006, 8.733, 19.775], [8.784, 0.931, 23.898], [3.537, 0.606, 22.078], [5.292, 8.628, 23.848], [7.239, 3.469, 19.781], [1.277, 7.859, 17.148], [5.287, 4.74, 22.381], [1.463, 7.428, 19.232], [3.345, 3.267, 19.736], [1.765, 4.405, 20.279], [2.89, 5.115, 14.953], [5.279, 0.931, 23.896], [3.762, 4.123, 17.969], [1.819, 9.837, 20.241], [7.031, 2.078, 23.48], [3.724, 3.336, 15.219], [8.783, 9.99, 22.371], [1.638, 6.131, 16.175], [8.79, 6.184, 23.902], [3.541, 3.327, 21.892], [7.296, 5.116, 18.553], [3.539, 5.853, 22.088], [2.123, 0.445, 18.228], [5.26, 9.426, 20.192], [5.248, 4.15, 20.147], [6.397, 2.148, 18.442], [8.775, 3.374, 23.856], [7.029, 3.324, 21.895], [1.785, 9.995, 22.365], [8.754, 9.86, 20.283], [0.034, 5.852, 22.087], [3.515, 8.349, 19.713], [3.812, 1.542, 18.734], [-0.035, 3.279, 19.785], [8.916, 4.759, 20.311], [5.962, 3.979, 16.5], [2.461, 1.409, 16.506], [10.346, 4.99, 16.271], [6.428, 7.031, 16.974], [0.031, 8.577, 21.887], [7.04, 7.331, 23.48], [5.394, 5.516, 17.896], [7.041, 8.576, 21.89], [7.498, 9.752, 11.612], [-0.053, 9.698, 14.241], [7.28, 1.027, 17.192], [6.916, 2.713, 14.28], [3.978, 9.419, 12.516], [9.954, 6.789, 17.348], [8.952, 5.863, 18.724], [9.148, 10.065, 11.949], [4.376, 6.162, 15.938], [7.013, 4.259, 15.104], [1.163, 8.834, 15.377], [7.138, 9.868, 18.025], [6.751, 8.24, 12.386], [7.266, 6.537, 12.82], [6.567, 6.056, 14.465], [4.796, 2.155, 12.842], [5.487, 9.217, 13.316], [3.892, 8.158, 10.215], [1.605, 2.026, 15.061], [6.564, 0.196, 13.008], [8.72, 7.441, 19.535]]}, "run_times": ["melt and quench of 2 cells with the learned potential PET-MAD, 64 runs (165 atoms): 1,908 to 4,987 s each on 4 vCPUs (AMD EPYC, Intel Xeon).", "r²SCAN relaxation, 128 runs (165 atoms): 108 to 736 s each on 16 vCPUs (AMD EPYC, Intel Xeon).", "HSE06 single point, 4 runs (165 atoms): 373 to 729 s each on 16 vCPUs (AMD EPYC, Intel Xeon)."]}